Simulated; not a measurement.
{"formula": "Ag3FeF8", "space_group": "P1", "property": "electric field gradients and quadrupole couplings", "method": {"name": "r²SCAN+U (U = 2.5 eV on Fe)", "program": "dft", "known_error": "In our tests on 74 crystals, none a known magnet or with a U, 83 quadrupole couplings lay typically 10% from the measured ones, but small ones can be far off, and in four salts with nearly degenerate d orbitals Fe's Mössbauer splittings were mostly 1.6 to 3 times too large."}, "notes": ["The gradients are for atoms at rest. Vzz is the tensor's principal value of largest size. A site's number counts its element's sites in the structure's order.", "The gradients are those of the magnetic state, whose order, uneven filling of the orbitals or slight distortion can give a site a gradient or an asymmetry that the structure's symmetry forbids. Where it makes a site's atoms differ, the largest is given.", "The remaining notes are on the crystal's structure and ground state.", "r²SCAN+U can choose the wrong magnetic order, or give one to a crystal that really has none."], "caution": "The crystal's structure or ground state is in some doubt; see the notes after the results.", "values": {"sites": {"Ag1": {"Vzz_1e21_V_per_m2": -16.2, "asymmetry": 0.22, "Vzz_axis": "at 88° to its shortest bond (to F)"}, "Ag2": {"Vzz_1e21_V_per_m2": -3.53, "asymmetry": 0.78, "Vzz_axis": "towards a neighbouring F"}, "Ag3": {"Vzz_1e21_V_per_m2": -9.43, "asymmetry": 0.28, "Vzz_axis": "at 86° to its shortest bond (to F)"}, "Fe": {"Vzz_1e21_V_per_m2": -6.02, "asymmetry": 0.21}, "F1": {"Vzz_1e21_V_per_m2": -9.05, "asymmetry": 0.66}, "F2": {"Vzz_1e21_V_per_m2": -12.2, "asymmetry": 0.25}, "F3": {"Vzz_1e21_V_per_m2": 8.1, "asymmetry": 0.69}, "F4": {"Vzz_1e21_V_per_m2": 5.2, "asymmetry": 0.44}, "F5": {"Vzz_1e21_V_per_m2": 5.37, "asymmetry": 0.05}, "F6": {"Vzz_1e21_V_per_m2": -12.6, "asymmetry": 0.3}, "F7": {"Vzz_1e21_V_per_m2": -8.65, "asymmetry": 0.71}, "F8": {"Vzz_1e21_V_per_m2": 7.41, "asymmetry": 0.64}}}, "structure": {"cell": {"a": 5.53, "b": 6.031, "c": 6.608, "alpha": 88.99, "beta": 88.49, "gamma": 63.61}, "sites": [["Ag", "1a", 0, 0, 0], ["Ag", "1a", 0.003, 0.5035, 0.7451], ["Ag", "1a", 0.4952, 0.5017, 0.249], ["Fe", "1a", 0.9907, 0.0208, 0.4945], ["F", "1a", 0.1893, 0.6534, 0.4885], ["F", "1a", 0.2036, 0.6107, 0.0086], ["F", "1a", 0.2179, 0.0035, 0.2579], ["F", "1a", 0.2178, 0.0691, 0.6812], ["F", "1a", 0.7247, 0.0382, 0.3136], ["F", "1a", 0.7915, 0.3921, 0.0033], ["F", "1a", 0.7941, 0.3898, 0.4868], ["F", "1a", 0.8051, 0.9677, 0.7354]], "relaxed_in": "r²SCAN+U (U = 2.5 eV on Fe)", "starting_structure": "a calculated one from the Alexandria database"}, "ground_state": {"method": "r²SCAN+U", "program": "dft", "energy_above_hull_meV_per_atom": 71, "magnetic_order": "antiferromagnetic", "kind_of_order_is_decided_in_this_method": false}, "notes_on_the_results": {"notes": ["By Löwdin's projections, Ag1's d orbitals hold 9.39 electrons, and dxy + dx²−y² − (dxz + dyz)/2 − dz² is −0.54, with z along the axis of Vzz; Ag2's d orbitals hold 9.76 electrons, and dxy + dx²−y² − (dxz + dyz)/2 − dz² is −0.07, with z along the axis of Vzz; Ag3's d orbitals hold 9.50 electrons, and dxy + dx²−y² − (dxz + dyz)/2 − dz² is −0.43, with z along the axis of Vzz. These counts move charge from anions to cations, so they compare only between sites with like neighbours, and to about 0.03 electron. A positive imbalance makes Vzz more positive, but uneven p orbitals, which aren't counted, often outweigh it.", "The remaining notes are on the crystal's structure and ground state.", "The crystal's relaxation began in space group C222 with 12 atoms in the primitive cell, and didn't keep that symmetry.", "The magnetic order is undecided, since the lowest states are too close to rank with confidence.", "The electrons with a U may settle in several states, and this is the lowest that a search found in this cell.", "The crystal has moments on Ag, which has no U, and in our tests on such compounds so narrow a gap in r²SCAN+U was typically a seventh of HSE06's."]}, "run_times": {"this_property": ["r²SCAN+U single point with electric field gradients (24 atoms, 240 k-points, spin-polarised): 4.1 min on 16 vCPUs (AMD EPYC).", "r²SCAN+U single point (24 atoms, 240 k-points, spin-polarised): 7.6 min on 16 vCPUs (AMD EPYC).", "Together these used 3.1 vCPU-hours."]}}